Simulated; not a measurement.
{"series": "Knocking Si, kicked with any ligands of its own, off Si(111), with one H on each top Si atom, along the normal, after a modification (3 in the cell, or 2.6 per nm²)", "what_changes": "the modifier, and with it the site", "about": "These values are gathered from the members' own records, and the series may have further members that aren't given here. A pair of members is compared in the methods that have both. The methods disagree on it if two put it in opposite orders, each by more than any stated margin, and it's otherwise too close to tell if one is within that margin. Signs are counted likewise. A percentage is null where the mean size is within the margin. Agreement between methods doesn't show that they're right.", "quantities": [{"quantity": "the least kick that takes it off, in eV", "methods_and_checks": ["Molecular dynamics in r²SCAN in VASP, on few k-points, with each threshold found to within 3%. Where surfaces are compared, each has one site, chosen for its few bonds to the host, and beside a foreign atom if any is. It needn't be the easiest site. A group's atoms all get the same velocity, and the threshold for a recoil of just one of them could be quite different. A sample was searched again in other functionals. Three thresholds in r²SCAN were checked against electron-beam damage. A threshold's largest part is the energy to free an atom, which was checked by 24 elements' cohesive energies, without zero-point or spin–orbit terms. In r²SCAN those are a mean of 0.36 eV (6%) off, and the differences between elements 0.51 eV (25%), of which 94% have the right sign. The three thresholds meet the marks that were set beforehand, but those differences miss theirs, of 20%, so a comparison between elemental solids is rough."], "members": [{"member": "H replaced by Br: SiBr from atom 56, with 3 bonds to Si", "note": "A weaker kick tears the group apart, so this doesn't show how strongly its leading atom is held. Its own record lists doubts.", "r²SCAN": 18.2}, {"member": "H replaced by Cl: SiCl from atom 56, with 3 bonds to Si", "r²SCAN": 9.15}, {"member": "H replaced by F: SiF from atom 37, with 3 bonds to Si", "r²SCAN": 7.48}, {"member": "H replaced by I: SiI from atom 56, with 3 bonds to Si", "note": "Si leaves. A weaker kick tears the group apart, so this doesn't show how strongly its leading atom is held. Its own record lists doubts.", "r²SCAN": 28.4}, {"member": "added HCl: SiCl₃ from atom 75, with 1 bond to Si", "r²SCAN": 3.9}, {"member": "added HF: SiF₃ from atom 52, with 1 bond to Si", "r²SCAN": 5.32}]}, {"quantity": "the frozen removal energy, in eV", "methods_and_checks": ["In VASP, on few k-points. The energy to take the kicked atoms far away with every atom frozen, theirs and the slab's, as single points on the r²SCAN structure. The slab and the free atoms are each neutral, and each the lowest that a few starting spins led to. The other methods start from r²SCAN's electronic states, and only rVV10 has long-range dispersion. Nothing relaxes, so it's more than a desorption energy. It can't be measured."], "members": [{"member": "H replaced by Br: SiBr from atom 56, with 3 bonds to Si", "note": "Its own record lists doubts.", "r²SCAN": 6.3, "r²SCAN+rVV10": 6.56, "PBEsol": 6.13, "RPBE": 5.33, "HSE06": 6.42}, {"member": "H replaced by Cl: SiCl from atom 56, with 3 bonds to Si", "r²SCAN": 6.29, "r²SCAN+rVV10": 6.53, "PBEsol": 6.12, "RPBE": 5.34, "HSE06": 6.41}, {"member": "H replaced by F: SiF from atom 37, with 3 bonds to Si", "r²SCAN": 6.27, "r²SCAN+rVV10": 6.45, "PBEsol": 6.09, "RPBE": 5.37, "HSE06": 6.39}, {"member": "H replaced by I: SiI from atom 56, with 3 bonds to Si", "note": "Its own record lists doubts.", "r²SCAN": 6.32, "r²SCAN+rVV10": 6.62, "PBEsol": 6.17, "RPBE": 5.31, "HSE06": 6.44}, {"member": "added HCl: SiCl₃ from atom 75, with 1 bond to Si", "r²SCAN": 2.84, "r²SCAN+rVV10": 3.17, "PBEsol": 2.96, "RPBE": 2.23, "HSE06": 2.78}, {"member": "added HF: SiF₃ from atom 52, with 1 bond to Si", "r²SCAN": 3.25, "r²SCAN+rVV10": 3.43, "PBEsol": 3.33, "RPBE": 2.88, "HSE06": 3.23}], "agreement": {"margin": 0.1, "all methods": {"on_each_member's_sign": {"agree": 6, "disagree": 0}, "on_each_pair's_order": {"agree": 9, "disagree": 0, "too_close_to_tell": 6}}, "r²SCAN+rVV10 against r²SCAN": {"on_each_member's_sign": {"agree": 6, "disagree": 0}, "on_each_pair's_order": {"agree": 9, "disagree": 0, "too_close_to_tell": 6}, "mean_difference": 0.248, "mean_absolute_difference_as_percent_of_the_mean_size": 4.8, "mean_absolute_difference_in_changes_between_members_as_percent_of_their_mean_size": 4.3}, "PBEsol against r²SCAN": {"on_each_member's_sign": {"agree": 6, "disagree": 0}, "on_each_pair's_order": {"agree": 9, "disagree": 0, "too_close_to_tell": 6}, "mean_difference": -0.0783, "mean_absolute_difference_as_percent_of_the_mean_size": 2.8, "mean_absolute_difference_in_changes_between_members_as_percent_of_their_mean_size": 8.5}, "RPBE against r²SCAN": {"on_each_member's_sign": {"agree": 6, "disagree": 0}, "on_each_pair's_order": {"agree": 9, "disagree": 0, "too_close_to_tell": 6}, "mean_difference": -0.802, "mean_absolute_difference_as_percent_of_the_mean_size": 15.4, "mean_absolute_difference_in_changes_between_members_as_percent_of_their_mean_size": 16.3}, "HSE06 against r²SCAN": {"on_each_member's_sign": {"agree": 6, "disagree": 0}, "on_each_pair's_order": {"agree": 9, "disagree": 0, "too_close_to_tell": 6}, "mean_difference": 0.0667, "mean_absolute_difference_as_percent_of_the_mean_size": 1.8, "mean_absolute_difference_in_changes_between_members_as_percent_of_their_mean_size": 5.0}}}]}